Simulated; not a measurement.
{"formula": "K2TcBrCl5", "space_group": "I4mm", "property": "band gap", "method": {"name": "HSE06, without phonons or spin–orbit coupling", "program": "dft", "known_error": "In our one test on a magnet of a 4d or 5d metal HSE06's gap was about 2 eV wider than the measured one, and in 44 magnetic insulators of 3d metals it missed by 0.7 eV on average."}, "notes": ["Whether the gap is direct is judged in the zone of the magnetic cell, which is twice as large as the crystal's primitive cell and folds its bands.", "Excitations within a partly filled d shell can absorb light far below this gap.", "The remaining notes are on the crystal's structure and ground state.", "r²SCAN+rVV10 can choose the wrong magnetic order, or give one to a crystal that really has none."], "structure": {"cell": {"a": 6.92, "c": 9.907}, "sites": [["K", "4b", 0, 0.5, 0], ["Tc", "2a", 0, 0, 0.2491], ["Br", "2a", 0, 0, 0.5018], ["Cl", "2a", 0, 0, 0.0101], ["Cl", "8c", 0.2407, 0.2407, 0.2509]], "relaxed_in": "r²SCAN+rVV10", "starting_structure": "a calculated one from the Alexandria database"}, "values": {"band_gap_eV": 3.08, "gap_type": "indirect, but nearly direct", "least_direct_gap_eV": 3.1}, "ground_state": {"method": "r²SCAN+rVV10", "program": "dft", "energy_above_hull_meV_per_atom": 5, "band_gap_eV": 1.89, "magnetic_order": "antiferromagnetic"}, "run_times": {"this_property": ["HSE06 single point with band energies (18 atoms, 3×3×3 k-mesh, bands at 6 k-points, spin-polarised): 89 s on 16 vCPUs (Intel Xeon)."]}}